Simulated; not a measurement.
{"material": "amorphous As₁₁Sb₁₀Se₇₉", "family": "infrared chalcogenide glasses", "design": {"base": "Se", "second": "Sb", "second_percent": 10, "third": "As", "third_percent": 11, "fourth": null, "fourth_percent": 0}, "nominal_atomic_percent": {"As": 11.0, "Sb": 10.0, "Se": 79.0}, "method": "A learned potential (a NEP) made 4 melts of about 100 atoms at 1400 K. The DFT code then cooled them on r²SCAN+rVV10's own forces, from 1200 to 300 K at 14 K/ps under 0.3 GPa, at Γ, with large-core PAW datasets, a cutoff of 300 eV, a smearing of 0.15 eV, steps of 10 fs and a loose convergence of the electrons. It then relaxed the atoms and the volume at 0 K, with its usual datasets. The load was chosen to bring six trial glasses near their measured densities when a learned potential cooled them. So fast a quench leaves more disorder than a real glass has, and the composition may really crystallise or unmix. The DFT code calculated the cells in r²SCAN+rVV10 at Γ, without spin. A cell counts as relaxed if no force is over 0.15 eV/Å. A learned potential proposes how the ions follow a strain or a field, and directions in which it slides are pinned. That can leave one cell's modulus a fifth too high. The moduli are Voigt's averages, an upper bound. Neighbours are counted within 0.4 Å of the sum of their covalent radii but not across four-membered rings, and their means are over the atoms. The mean bond length averages each kind of bond's median. The formation energy is from the elements' crystals, in the same build and at the same cutoff but on their own k-meshes, with no correction. The electrons' responses are plain r²SCAN's. ε∞ and the Born charges are by perturbation theory, on a shifted 2×2×2 mesh. The spectrum is the DFT code's, of independent electrons on a 2×2×2 mesh, with the empty bands raised by HSE06's shift. Tauc's line is fitted where α is 100,000 to 400,000 per cm. The index is at 1550 nm, from that spectrum alone. The index leaves out the defects' absorption, below the Tauc gap or under 0.25 eV in r²SCAN. From that cut up to the foot of the range of Tauc's fit, or to 0.2 eV above the cut if that is higher, ε₂ is capped by a curve of Tauc's form, (1 − cut/E)², which is scaled to meet the spectrum there, so that ε₂ falls to zero with no step. That shape is a choice. The index's standard error holds the cut and the cap still. A nearly gapless cell's index can be a fifth from the others'. In plain r²SCAN the mean gap of the cells is 1.32 eV at Γ, but 1.19 eV on the spectrum's mesh, so a gap at Γ can overstate a cell's band gap.", "check_against_measurements": "None of these values has been checked against measurements.", "density_g_per_cm3": {"mean": 4.458, "standard_error": 0.045, "cells": 4}, "youngs_modulus_gpa": null, "refractive_index": {"mean": 2.737, "standard_error": 0.035, "cells": 4}, "static_dielectric_constant": {"mean": 10.242, "standard_error": 0.49, "cells": 4}, "tauc_gap_ev": {"mean": 1.561, "standard_error": 0.077, "cells": 4}, "mean_coordination": {"mean": 2.211, "standard_error": 0.002, "cells": 4}, "mean_bond_length_angstrom": {"mean": 2.446, "standard_error": 0.001, "cells": 4}, "formation_energy_ev_per_atom": {"mean": -0.017, "standard_error": 0.004, "cells": 4}, "reuss_lower_bound_on_youngs_modulus_gpa": null, "neighbours": {"As": {"As": {"number": 0.045, "median_distance_angstrom": 2.447}, "Se": {"number": 2.955, "median_distance_angstrom": 2.422}}, "Sb": {"Se": {"number": 3.0, "median_distance_angstrom": 2.615}}, "Se": {"As": {"number": 0.413, "median_distance_angstrom": 2.422}, "Sb": {"number": 0.381, "median_distance_angstrom": 2.615}, "Se": {"number": 1.206, "median_distance_angstrom": 2.355}}}, "spectrum": {"note": "Near and below the gap it includes the defect states that so fast a quench leaves. There one cell's transition can dominate, and so coarse a mesh can exaggerate it.", "photon_energy_ev": [0.6, 1.1, 1.6, 2.1, 2.6, 3.1, 3.6, 4.1, 4.6], "epsilon_2": [0.0, 0.0, 0.02, 1.702, 5.159, 7.627, 9.077, 9.474, 8.871]}, "each_cells_hse06_gap_between_levels_at_gamma_ev": [1.803, 1.951, 1.808, 1.827], "hse06_shift_of_the_spectrum_ev": 0.536, "each_cells_refractive_index": [2.793, 2.634, 2.753, 2.764], "notes_on_the_results": {"why_null": "Values of youngs_modulus_gpa and reuss_lower_bound_on_youngs_modulus_gpa that aren't known to be sound are left out.", "remarks": ["HSE06's highest filled and lowest empty levels at Γ may be a defect's.", "HSE06's shift is how much further apart it puts the six levels on each side of the gap, on average, than r²SCAN does.", "Tauc's line is fitted to the cells' mean r²SCAN spectrum of independent electrons, raised by HSE06's shift, where α is 100,000 to 400,000 cm⁻¹.", "The cells that have a spectrum have a mean density of 4.458 g/cm³.", "The index depends on the place and the shape of its cut. With a linear ramp from 0.2 eV below the cut to 0.2 eV above it, in place of the cap, it would be 2.736."]}, "run_times": ["melt and quench on a learned NEP in LAMMPS, and an anneal on PET-MAD-S 1.6, of which only 4 hot melts are used here, 6 runs (97 to 103 atoms): 738 to 818 s each on 4 vCPUs (Intel Xeon).", "r²SCAN+rVV10 dynamics in the DFT code, for one of a quench's four stages, 16 runs (97 to 103 atoms): 183 to 338 s each on one H100.", "r²SCAN+rVV10 relaxation, 4 runs (97 to 103 atoms): 164 to 441 s each on 8 vCPUs (AMD EPYC, Intel Xeon).", "r²SCAN optical spectrum and HSE06 levels in the DFT code, 4 runs (97 to 103 atoms): 192 to 258 s each on 16 vCPUs (AMD EPYC).", "r²SCAN+rVV10 elastic constants in the DFT code, with the ions' moves proposed by the learned potential PET-MAD-S 1.6, 4 runs (97 to 103 atoms): 162 to 627 s each on 16 vCPUs (AMD EPYC, Intel Xeon).", "r²SCAN response to a field in the DFT code, 4 runs (97 to 103 atoms): 21 to 25 s each on one H100.", "r²SCAN+rVV10 force constants in the DFT code, along moves proposed by the learned potential PET-MAD-S 1.6, 4 runs (97 to 103 atoms): 165 to 867 s each on 16 vCPUs (AMD EPYC, Intel Xeon)."]}